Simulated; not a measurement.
{"material": "amorphous Hf₀.₆Si₀.₄O₁.₂₂N₀.₅₂ on monolayer WSe₂", "family": "amorphous insulators on monolayer channels", "design": {"channel": "WSe2", "host": "Hf", "guest": "Si", "share": 0.4, "nitrogen": 0.3}, "what": "one cell of amorphous Hf₀.₆Si₀.₄O₁.₂₂N₀.₅₂", "formula": "Hf24N20O50Si16", "method": "Quenched from the melt with the learned potential PET-MAD, which also gave the vibrations, and relaxed with its cell in r²SCAN (our DFT code). The gap with vibrations is from one snapshot, so its difference from the gap at rest is noisy. A gap is at Γ. It passes over one filled level for every 20 anions, and up to as many empty ones that are spread over fewer than ten atoms. The optical permittivity is from r²SCAN in VASP.", "check_against_measurements": {"summary": "This method failed its check, against 20 barriers for holes by photoemission on MoS₂ and WS₂ of one or more layers. A change of insulator was 1.31 eV off (root mean square), where 0.5 was allowed and predicting no change gives 1.28. The values were 1.0 eV off, and the worst, one each of TiO₂ and ZnO, 2.5 eV. Three changes of channel on silica were 0.95 eV off, against 0.57. Six conduction edges by internal photoemission were from 0.4 eV too low to 1.4 eV too high. These figures are from before hydrogen was tethered to the anions in the melt. The channel's gap, which the barrier for electrons subtracts, is unchecked, as are the density, the permittivity and the bonds.", "properties": {}}, "caveats": ["By our own rule, a cell is partly crystallised if its cations' strongest Bragg peak is over half a perfect crystal's. Glassy ones have 0.15 to 0.4 of it, and some lie between.", "The hybrid's gaps of these glasses can miss those of real films by about 2 eV either way. Silica's is 9.9 eV against a measured 8.9 (Afanas'ev and Stesmans, 2000)."], "quench_ps": 14.1, "partly_crystallised": false, "density_g_cm3": 6.779, "optical_permittivity_zz": 3.989, "gap_ev": {"r2scan": 3.804, "hse06": 4.779, "dielectric_dependent_pbe0": 5.543, "dielectric_dependent_pbe0_with_vibrations": 5.59}, "cations": {"Hf": {"anions_around": 6.167, "median_bond_angstrom": 2.135}, "Si": {"anions_around": 4.0, "median_bond_angstrom": 1.672}}, "largest_force_left_ev_angstrom": 0.04, "structure_from_learned_potential": {"lattice_angstrom": [[11.279, 0.0, 0.0], [0.0, 11.279, 0.0], [0.0, 0.0, 11.279]], "sites_fractional": [["O", 0.4365, 0.8405, 0.2063], ["O", 0.5061, 0.2123, 0.3184], ["O", 0.538, 0.8538, 0.0028], ["O", 0.5318, 0.3, 0.6854], ["O", 0.1155, 0.1823, 0.7125], ["Hf", 0.7061, 0.2083, 0.342], ["O", 0.116, 0.6053, 0.3221], ["N", 0.0542, 0.188, 0.0992], ["O", 0.4887, 0.9517, 0.6617], ["Si", 0.4295, 0.5379, 0.1716], ["N", 0.0701, 0.858, 0.7364], ["Hf", 0.6511, 0.6329, 0.2545], ["N", 0.7446, 0.3838, 0.964], ["O", 0.0836, 0.1897, 0.4091], ["Hf", 0.2262, 0.1345, 0.0204], ["O", 0.6171, 0.0541, 0.4255], ["Hf", 0.5933, 0.1723, 0.0339], ["Si", 0.3677, 0.346, 0.9833], ["Hf", 0.2615, 0.6317, 0.4475], ["Hf", 0.3516, 0.8956, 0.5423], ["Hf", 0.81, 0.6911, 0.4948], ["O", 0.4152, 0.5371, 0.4717], ["O", 0.2511, 0.0353, 0.1557], ["Hf", 0.1227, 0.3915, 0.755], ["O", 0.6684, 0.1005, 0.6595], ["N", 0.5266, 0.4867, 0.2687], ["O", 0.1404, 0.5797, 0.5545], ["O", 0.7595, 0.5155, 0.1814], ["O", 0.2828, 0.3474, 0.4105], ["O", 0.3912, 0.695, 0.9014], ["O", 0.0688, 0.3856, 0.3156], ["Hf", 0.9211, 0.0559, 0.0754], ["O", 0.7072, 0.8941, 0.7849], ["O", 0.9181, 0.3796, 0.1376], ["N", 0.6839, 0.7312, 0.6356], ["N", 0.9411, 0.8921, 0.1522], ["Hf", 0.994, 0.1498, 0.5731], ["Si", 0.2161, 0.0839, 0.7597], ["Si", 0.016, 0.5024, 0.5574], ["O", 0.8219, 0.7021, 0.3099], ["Si", 0.0288, 0.7774, 0.099], ["O", 0.6325, 0.3328, 0.4694], ["O", 0.9352, 0.9942, 0.9027], ["N", 0.0471, 0.7847, 0.949], ["O", 0.3356, 0.1536, 0.805], ["Si", 0.0603, 0.9152, 0.8749], ["O", 0.3054, 0.4154, 0.7088], ["Hf", 0.7112, 0.283, 0.6257], ["Si", 0.5477, 0.8956, 0.1395], ["O", 0.8923, 0.0092, 0.6694], ["N", 0.9846, 0.3781, 0.8796], ["N", 0.8403, 0.0912, 0.2556], ["O", 0.8341, 0.3283, 0.3281], ["Si", 0.1797, 0.629, 0.1917], ["Hf", 0.283, 0.8996, 0.2579], ["N", 0.7529, 0.4263, 0.7344], ["Si", 0.4741, 0.1013, 0.4129], ["Hf", 0.6331, 0.494, 0.8521], ["Hf", 0.4818, 0.1202, 0.709], ["O", 0.1464, 0.5193, 0.1045], ["N", 0.6354, 0.6736, 0.8862], ["O", 0.7663, 0.1045, 0.9997], ["Hf", 0.7726, 0.0565, 0.8186], ["Si", 0.7721, 0.388, 0.1106], ["O", 0.6621, 0.8275, 0.2036], ["Si", 0.4451, 0.401, 0.74], ["O", 0.0415, 0.9865, 0.5183], ["N", 0.169, 0.7746, 0.1616], ["N", 0.9124, 0.5435, 0.4609], ["Si", 0.8398, 0.3579, 0.8433], ["Hf", 0.9439, 0.5374, 0.2788], ["O", 0.8333, 0.2035, 0.5177], ["O", 0.6834, 0.2811, 0.1616], ["Hf", 0.5257, 0.6562, 0.5632], ["O", 0.1665, 0.5686, 0.8144], ["O", 0.2488, 0.8033, 0.4138], ["O", 0.5224, 0.8244, 0.4877], ["Hf", 0.8121, 0.9018, 0.2793], ["Hf", 0.0214, 0.6876, 0.7896], ["Si", 0.5164, 0.7171, 0.9647], ["Hf", 0.3304, 0.615, 0.7579], ["Hf", 0.0751, 0.3737, 0.0327], ["Hf", 0.9698, 0.2348, 0.2697], ["N", 0.3468, 0.7147, 0.6118], ["N", 0.5018, 0.5378, 0.7107], ["N", 0.1694, 0.0201, 0.8913], ["O", 0.5694, 0.0363, 0.1394], ["Hf", 0.6489, 0.9212, 0.5757], ["O", 0.7818, 0.8776, 0.4538], ["N", 0.0729, 0.3581, 0.5627], ["Si", 0.1433, 0.3265, 0.4295], ["N", 0.4732, 0.3941, 0.8892], ["N", 0.3703, 0.0004, 0.3901], ["O", 0.9869, 0.5198, 0.6975], ["O", 0.2587, 0.0027, 0.6509], ["Hf", 0.4664, 0.3769, 0.4009], ["O", 0.3689, 0.4397, 0.0919], ["O", 0.8501, 0.6988, 0.8112], ["O", 0.4434, 0.1696, 0.5371], ["O", 0.3202, 0.6077, 0.2402], ["Si", 0.9859, 0.9022, 0.6217], ["O", 0.5161, 0.635, 0.0945], ["O", 0.6457, 0.6196, 0.4284], ["Si", 0.72, 0.7483, 0.7828], ["O", 0.8344, 0.2238, 0.7759], ["O", 0.9435, 0.7698, 0.5831], ["O", 0.5893, 0.1205, 0.8662], ["O", 0.4095, 0.2141, 0.0385], ["O", 0.9681, 0.652, 0.1424], ["N", 0.2237, 0.3202, 0.9435]]}, "structure_after_r2scan": {"lattice_angstrom": [[11.248, -0.073, -0.053], [-0.073, 11.066, 0.171], [-0.053, 0.171, 11.443]], "sites_fractional": [["O", 0.4328, 0.8517, 0.1972], ["O", 0.5035, 0.2153, 0.3126], ["O", 0.5427, 0.8596, 0.0009], ["O", 0.5277, 0.3028, 0.677], ["O", 0.1165, 0.1795, 0.7183], ["Hf", 0.701, 0.2118, 0.3309], ["O", 0.1172, 0.6011, 0.3231], ["N", 0.0515, 0.1896, 0.0996], ["O", 0.4953, 0.9474, 0.6573], ["Si", 0.4294, 0.538, 0.1725], ["N", 0.0728, 0.8619, 0.7424], ["Hf", 0.6501, 0.6312, 0.2564], ["N", 0.744, 0.3764, 0.961], ["O", 0.0822, 0.1855, 0.4108], ["Hf", 0.224, 0.1343, 0.0277], ["O", 0.6169, 0.0555, 0.4234], ["Hf", 0.593, 0.1861, 0.015], ["Si", 0.3674, 0.3443, 0.9837], ["Hf", 0.2624, 0.624, 0.4462], ["Hf", 0.3528, 0.8932, 0.5438], ["Hf", 0.81, 0.6893, 0.4965], ["O", 0.4191, 0.5324, 0.4767], ["O", 0.2379, 0.042, 0.1696], ["Hf", 0.122, 0.3883, 0.7588], ["O", 0.6675, 0.1032, 0.6554], ["N", 0.5248, 0.4869, 0.2728], ["O", 0.1406, 0.5785, 0.5542], ["O", 0.7551, 0.5176, 0.1745], ["O", 0.2791, 0.3512, 0.4107], ["O", 0.3922, 0.6991, 0.9016], ["O", 0.0657, 0.3847, 0.3165], ["Hf", 0.9165, 0.0587, 0.0703], ["O", 0.7117, 0.8921, 0.7858], ["O", 0.9164, 0.379, 0.135], ["N", 0.6864, 0.7304, 0.6375], ["N", 0.9369, 0.8919, 0.1486], ["Hf", 0.996, 0.1507, 0.5764], ["Si", 0.2228, 0.0866, 0.7665], ["Si", 0.0164, 0.4985, 0.5579], ["O", 0.8221, 0.6993, 0.3116], ["Si", 0.025, 0.776, 0.0991], ["O", 0.6367, 0.3318, 0.4631], ["O", 0.9392, 0.9996, 0.9021], ["N", 0.0423, 0.7812, 0.9507], ["O", 0.3408, 0.166, 0.803], ["Si", 0.0622, 0.9158, 0.8787], ["O", 0.3041, 0.416, 0.7187], ["Hf", 0.7133, 0.2854, 0.6196], ["Si", 0.5488, 0.9044, 0.1345], ["O", 0.8887, 0.0061, 0.6678], ["N", 0.983, 0.3809, 0.8814], ["N", 0.8373, 0.0913, 0.2513], ["O", 0.8353, 0.3302, 0.3238], ["Si", 0.1787, 0.628, 0.1935], ["Hf", 0.2816, 0.8987, 0.2599], ["N", 0.7491, 0.4282, 0.7333], ["Si", 0.4737, 0.1019, 0.408], ["Hf", 0.6342, 0.4948, 0.851], ["Hf", 0.4756, 0.1177, 0.7006], ["O", 0.1499, 0.5191, 0.1062], ["N", 0.6341, 0.6746, 0.8889], ["O", 0.763, 0.1071, 0.9922], ["Hf", 0.7706, 0.0578, 0.8166], ["Si", 0.7721, 0.3904, 0.1061], ["O", 0.6587, 0.8312, 0.2051], ["Si", 0.445, 0.396, 0.7449], ["O", 0.0452, 0.9841, 0.5251], ["N", 0.1655, 0.7767, 0.1625], ["N", 0.9115, 0.5405, 0.4628], ["Si", 0.8394, 0.359, 0.8396], ["Hf", 0.9394, 0.5322, 0.2832], ["O", 0.8397, 0.2092, 0.5219], ["O", 0.6793, 0.2839, 0.1572], ["Hf", 0.5273, 0.655, 0.565], ["O", 0.1646, 0.5698, 0.8137], ["O", 0.251, 0.7987, 0.4146], ["O", 0.5232, 0.825, 0.4884], ["Hf", 0.8127, 0.8997, 0.278], ["Hf", 0.0179, 0.6855, 0.7899], ["Si", 0.5178, 0.721, 0.966], ["Hf", 0.3305, 0.617, 0.7612], ["Hf", 0.0732, 0.3765, 0.033], ["Hf", 0.9698, 0.2302, 0.2683], ["N", 0.3479, 0.7112, 0.6111], ["N", 0.4994, 0.5392, 0.7194], ["N", 0.1775, 0.0186, 0.8971], ["O", 0.5727, 0.0475, 0.1297], ["Hf", 0.6543, 0.9239, 0.5733], ["O", 0.7872, 0.8766, 0.4534], ["N", 0.0743, 0.3528, 0.5623], ["Si", 0.1401, 0.3247, 0.4298], ["N", 0.4813, 0.3769, 0.8915], ["N", 0.3689, 0.999, 0.3913], ["O", 0.987, 0.5131, 0.6953], ["O", 0.2782, 0.0109, 0.6607], ["Hf", 0.4649, 0.3715, 0.4086], ["O", 0.3753, 0.4424, 0.0859], ["O", 0.8465, 0.6832, 0.815], ["O", 0.4451, 0.1765, 0.5265], ["O", 0.3209, 0.6064, 0.2401], ["Si", 0.9855, 0.9004, 0.6279], ["O", 0.5164, 0.6395, 0.0968], ["O", 0.6462, 0.6207, 0.4315], ["Si", 0.7211, 0.7451, 0.7839], ["O", 0.8392, 0.2257, 0.7712], ["O", 0.9424, 0.7625, 0.5996], ["O", 0.5875, 0.12, 0.8561], ["O", 0.4039, 0.2094, 0.0422], ["O", 0.9668, 0.6464, 0.1454], ["N", 0.2216, 0.3222, 0.9449]]}, "run_times": ["r²SCAN and HSE06 on the channel in our DFT code, 2 runs (3 to 12 atoms): 24 to 45 s each on 16 vCPUs (AMD EPYC, Intel Xeon).", "melt, quench and vibrations of the glass with PET-MAD, 6 runs (110 atoms): 1,594 to 2,235 s each on 4 vCPUs (AMD EPYC).", "r²SCAN relaxation of the glass in our DFT code, 6 runs (110 atoms): 132 to 493 s each on 16 vCPUs (AMD EPYC, Intel Xeon).", "levels of the glass in our DFT code, once with HSE06 and twice with dielectric-dependent PBE0, 6 runs (110 atoms): 408 to 631 s each on 16 vCPUs (AMD EPYC, Intel Xeon).", "melt and quench of the film with PET-MAD, 16 runs (143 atoms): 850 to 3,036 s each on 4 vCPUs (AMD EPYC, Intel Xeon).", "relaxation of the sheet on the film with PET-MAD and D3, 16 runs (179 atoms): 401 to 699 s each on 4 vCPUs (AMD EPYC).", "r²SCAN+rVV10 relaxation of the stack in our DFT code, 16 runs (179 atoms): 106 to 358 s each on 16 vCPUs (AMD EPYC, Intel Xeon)."]}